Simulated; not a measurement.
{"formula": "URu2Si2", "space_group": "I4/mmm", "property": "relaxed structure and ground state", "method": {"name": "BEEF-vdW", "program": "VASP 6.6.1", "in_general": "The crystal is relaxed with density functional theory in VASP, a plane-wave PAW code, using BEEF-vdW, a nonlocal van der Waals functional that was trained on molecules, solids and surfaces, with spin. DFT starts from a learned potential's guess (PET-MAD or PET-OMat) where that lies near the starting structure, and from the starting structure too where the guess goes far. A few collinear magnetic orders are tried wherever a moment survives, and the relaxation keeps the starting symmetry unless such an order lowers it. All this is at 0 K, for perfectly ordered crystals, without zero-point energy, spin–orbit coupling or a Hubbard U. VASP gives the energies, forces and stresses, and our own optimiser moves the atoms and the cell, with the stress corrected for the finite cutoff.", "caveats": ["The moments on uranium are the spins alone, without the orbital moment, which opposes the spin and is usually as large or larger. The real moments on uranium, and their order, may be quite different, and in many such metals they vanish.", "Spin–orbit coupling, which is left out, splits the 5f bands of uranium, and DFT can miss strong correlation in them, so the real states at the Fermi level may be quite different."]}, "notes": ["The moments on uranium are the spins alone, without the orbital moment, which opposes the spin and is usually as large or larger. The real moments on uranium, and their order, may be quite different, and in many such metals they vanish.", "Uranium has no stable isotope, so this crystal is radioactive."], "values": {"volume_Å3_per_atom": 16.71, "density_g_per_cm3": 9.87, "formation_energy_eV_per_atom": -0.738, "band_gap_eV": 0.0, "magnetic_order": "antiferromagnetic", "net_spin_moment_μB_per_formula_unit": 0.0, "largest_atomic_spin_moment_μB": 2.14}, "structure": {"cell": {"a": 4.174, "c": 9.592}, "sites": [["U", "2a", 0, 0, 0], ["Ru", "4d", 0, 0.5, 0.25], ["Si", "4e", 0, 0, 0.3729]], "relaxed_in": "BEEF-vdW", "starting_structure": "a measured one from the Crystallography Open Database", "before_relaxation": {"space_group": "I4/mmm", "cell": {"a": 4.13, "c": 9.6}, "sites": [["U", "2a", 0, 0, 0], ["Ru", "4d", 0, 0.5, 0.25], ["Si", "4e", 0, 0, 0.371]]}}, "measured": ["Measured at an unlisted temperature: a = 4.130 Å and c = 9.600 Å (Burlet et al., Journal of Magnetism and Magnetic Materials 108, 202, 1992; COD 1539916). The relaxed volume is 2.1% larger. In the measured cell, the relaxed fractional coordinates put every atom within 0.02 Å of its measured place."], "notes_on_the_results": {"notes": ["Relaxed URu₂Si₂: space group I4/mmm, 5 atoms in the primitive cell, 16.71 Å³ per atom, 9.87 g/cm³", "Neighbours: U has 8 Ru at 3.18 Å and 8 Si at 3.19 Å [2 more Si at 3.58 Å]. Ru has 4 Si at 2.40 Å, 4 Ru at 2.95 Å and 4 U at 3.18 Å. Si has 4 Ru at 2.40 Å, 1 Si at 2.44 Å and 4 U at 3.19 Å [1 more U at 3.58 Å].", "Formation energy: −0.738 eV per atom, from α-U (space group Cmcm), hcp Ru (space group P6_3/mmc) and Si (space group Fd-3m).", "Magnetism: undecided, since the lowest states are too close to rank with confidence. One has a net moment of 2.1 μB per formula unit, and the results here are for another, which is antiferromagnetic, with no net moment. Spins are opposed in half of the U–U pairs at 4.17 Å and in 1/4 at 5.63 Å. The spins form (110) layers 3.0 Å apart, two up and two down. The moments within atomic spheres, whose radii are about 0.4 of each atom's shortest bond and so grow with it, are U ±2.14; Ru ±0.12 and 0.00 μB.", "This is the lowest state found from seven collinear starts. On the structure relaxed from parallel spins, rougher runs with fewer k-points give the states these energies in meV per U, by the share of U–U pairs that are opposed: this order (half at 4.17 Å and 1/4 at 5.63 Å), −2.1; all at 4.17 Å and half at 5.63 Å, −0.5; parallel, 0; 1/4 at 4.17 Å and 1/4 at 5.63 Å, +4.2. With each relaxed and with the full k-points, this state lies 4.0 meV per U below parallel spins. The list leaves out further states, from +14.5 up.", "Band gap (BEEF-vdW): none, so it is a metal. The density of states at the Fermi level, averaged over about 0.1 eV, is 0.73 per eV per atom. Spin–orbit coupling, which is left out, splits the 5f bands of uranium, and DFT can miss strong correlation in them, so the real states at the Fermi level may be quite different."]}, "run_times": {"this_calculation": ["VASP, BEEF-vdW single point, 11 runs: from 46 s (5 atoms, 288 k-points, light settings) to 31 min (10 atoms, 432 k-points, spin-polarised) on 16 vCPUs, summing to 1.9 h.", "VASP, BEEF-vdW single point, 4 runs (20 atoms, spin-polarised): from 13 min (128 k-points, light settings) to 20 min (216 k-points) on 32 vCPUs (AMD EPYC), summing to 66 min.", "The learned potential PET-OMat, finite-difference Hessian to precondition DFT's relaxation, 3 runs: from 8 s (20 atoms) to 9 s (5 atoms) on 4 vCPUs (Intel Xeon), summing to 25 s.", "VASP, BEEF-vdW relaxation, 2 runs (spin-polarised, 3 steps): 7.3 min (5 atoms, 243 k-points) and 22 min (10 atoms, 128 k-points) on 16 vCPUs (AMD EPYC).", "VASP, BEEF-vdW relaxation (20 atoms, 64 k-points, spin-polarised, 4 steps): 29 min on 32 vCPUs (AMD EPYC).", "VASP, BEEF-vdW single point with band energies (20 atoms, 216 k-points, bands at 94 k-points, spin-polarised): 38 min on 32 vCPUs (AMD EPYC).", "Together these used 109 vCPU-hours."]}}